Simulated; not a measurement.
{"property": "formation energy and charge levels of a defect in a 2D semiconductor or insulator", "host": "monolayer PtSe₂ (1T)", "formula": "PtSe2", "defect": "Cl on a site of Se", "symbol": "Cl_Se", "series": ["Atoms on a site of Se, in monolayer PtSe₂, with what is put in changing", "Monolayers with Cl on the site of an anion, with the host changing"], "method": "Plane-wave PAW DFT in our DFT code, on a free-standing monolayer that repeats only in its plane, with no symmetry and no vibrations. r²SCAN+rVV10 made 57 rough relaxations in a cell of 36 sites at one k-point, from different sites, remade bonds, random moves and net spins, and from the lowest neutral shapes among 120 relaxations in the learned potential PET-MAD and in another. r²SCAN+rVV10 relaxed the lowest few at each charge in the main cell of 75 sites at Γ, and HSE06, which has no dispersion here, relaxed the lowest few of those, and each charge's shape at the next. r²SCAN+rVV10 also tried HSE06's lowest. rev-vdW-DF2 relaxed only r²SCAN+rVV10's lowest, or failing that HSE06's. Each of these three functionals has its own lattice, which is held. Forces were brought under 0.025 eV/Å. The charges from −2 to +2 were tried. The screened hybrid is a single point on HSE06's structure. It is r²SCAN with a share of exact exchange that follows the sheet's calculated screening, from 6% at short range to 100% at long range. Spin–orbit coupling is only in the values that name it, which are single points with any moment along the normal. Each listed charge's lowest state in the main cell was tested by our DFT code's search for lower electronic states. A charged cell is corrected to a lone defect by our own form of the dielectric-slab correction (after Komsa and others, Phys. Rev. X 4, 031044), with r²SCAN+rVV10's static polarisabilities and the far atoms' potentials. The large cell has 192 sites.", "lab_check_and_known_error": "This kind missed its lab check for levels, sites and ionisation energies, and passed it for the type of doping. The levels were measured by tunnelling in Mo and W dichalcogenides on substrates, while these sheets are free, and are themselves uncertain by 0.1 to 0.35 eV. With spin–orbit shifts added, HSE06's one-electron levels missed 21 measured depths by 0.30 eV on average (14% of the gap, against a mark of 10%), mostly by being shallower, and ordered 87% of clearly different pairs rightly. Its charge transition levels missed 12 by 0.29 eV (15%), the screened hybrid's by 0.27 (14%), and both ordered only 55% rightly. HSE06 had the measured type of doping in 24 of 26 cases, and the site, shape or spin in 10 of 14, some of them measured on thicker crystals, and two hosts' ionisation energies missed by 3% on average. Before doubtful measurements were set aside those were 25 of 29, 10 of 15 and, for three hosts, 6%. No formation energy was checked against a measurement. In r²SCAN+rVV10, and mostly in Mo and W dichalcogenides, a cell about twice as large moved formation energies and levels by 0.02 eV on average (under 1% of the mean energy or gap), though a shallow carrier's can move by 0.2. In that functional VASP repeated 49 formation energies to 0.02 eV on average (0.7% of their mean size), and 99 levels to under 0.01 eV (0.3% of the gap). In 59 cases from across this kind, a search with three times the starts found an HSE06 state that was over 0.1 eV lower (4% of a typical gap) at 10 of 195 charges, by up to 0.85 eV, though at none in a Mo or W dichalcogenide.", "definitions": "A defect counts as named while its guests stay near their sites and no other atom leaves its own by most of a bond. Other defects of the same atoms, such as swaps, weren't searched in full. Charge transition levels are thermodynamic, between the lowest shapes and spins found at each charge, and include the weakly screened energy of charging a sheet in vacuum. Of the band gaps, only the screened hybrid's and G₀W₀'s have that energy too, so a level just beyond another method's edge (a negative depth) can be inside a free sheet's gap. The screened hybrid's depths can be a few tenths of an eV too large, as its gap is mostly wider than G₀W₀'s and lacks spin–orbit coupling. A substrate or a dielectric would narrow the gap, and make donors and acceptors shallower. A carrier spreads over the cell if its mean weight on the outer half of the atoms is over 60% of that on all. A charge that is only such a carrier isn't counted, and a method that doesn't hold a charge has no value for its levels. A defect that is positive at mid-gap acts as a donor, and one that is negative as an acceptor, while a neutral one may still be a deep trap. There two charges are given where a level lies within 0.1 eV, and a neutral defect's spread carrier counts as given up. The screening length is 2π times the in-plane polarisability. One-electron levels are Kohn–Sham eigenvalues above that method's valence band, aligned by the far atoms with no charge correction. They're among the ten bands on either side of the last filled one, less those that spread over the cell. Without spin or spin–orbit coupling each holds two electrons. HSE06's solid reservoirs have r²SCAN+rVV10's cells, which are scaled to its own minimum unless they hold layers, chains or molecules. In a limit that is rich in one of the host's elements, the monolayer sets the other's, and no further compound is considered. A method in which the monolayer is unstable against its elements has no such limits. Heights count from the bent sheet, and nearest atoms are in Å from the defect's middle, with z along the normal. Moments are Hirshfeld's. A small v is a vacancy.", "notes": ["HSE06 suits metals poorly, so its formation energies that rest on metallic Pt are less sure, though the levels don't rest on that. In HSE06, r²SCAN+rVV10 and rev-vdW-DF2 that metal has a cohesion of about 4.9, 6.1 and 5.9 eV an atom.", "Cl_Se(-1) is counted, in r²SCAN+rVV10 and the runs that start from it, with a net spin of 2 μB.", "Cl_Se(-1) has another spin within 0.05 eV in HSE06, so its spin is undecided.", "Cl_Se(-1) has opposed moments in HSE06, which favours them, so it may be a broken-symmetry stand-in for the true spin state. Its largest moment is 0.4 μB there, and 0.4 in r²SCAN+rVV10.", "At the charge +2, r²SCAN+rVV10 didn't hold a further hole at the defect.", "In r²SCAN+rVV10 the level to the charge -2 lies well inside the conduction band, and isn't listed.", "In HSE06 the charge -1 is stable over less than 0.15 eV, which is within the method's error."], "host_values": {"lattice_constants_Å": {"HSE06": [3.692], "r²SCAN+rVV10": [3.684], "rev-vdW-DF2": [3.719]}, "bonds_in_HSE06_Å": {"Pt–Se": [2.5]}, "band_gap_eV": {"HSE06": 1.98, "screened hybrid": 2.47, "r²SCAN+rVV10": 1.57, "rev-vdW-DF2": 1.3, "r²SCAN+rVV10 with spin–orbit coupling": 1.4, "G₀W₀ from r²SCAN, on HSE06's structure": 2.35}, "valence_band_from_the_vacuum_eV": {"HSE06": -6.13, "screened hybrid": -6.44, "r²SCAN+rVV10": -5.95, "rev-vdW-DF2": -5.86, "r²SCAN+rVV10 with spin–orbit coupling": -5.75}, "static_screening_length_in_r²SCAN+rVV10_Å": 45.9, "formation_energy_eV_per_formula_unit": {"HSE06": -1.55, "r²SCAN+rVV10": -1.06, "rev-vdW-DF2": -0.88}}, "formation_energy_when_neutral_eV": {"from Cl₂ gas and solid Se (P3_121)": {"r²SCAN+rVV10 in the large cell": 0.37}, "on the two limits": "They are lower bounds, since a guest's own compounds with the host's elements may form first, which can raise them by several eV."}, "charge_with_the_Fermi_level_at_mid_gap": {"HSE06": "+1 or 0", "screened hybrid": "+1 or 0", "r²SCAN+rVV10": "+1 or 0", "rev-vdW-DF2": "+1 or 0"}, "charges_stable_within_the_gap": {"HSE06": [1, 0, -1], "screened hybrid": [1, 0, -1]}, "charge_transition_levels": [{"transition": "(+1/0)", "from_the_vacuum_eV": {"HSE06": -5.24, "screened hybrid": -5.25, "r²SCAN+rVV10": -5.22, "rev-vdW-DF2": -5.23, "r²SCAN+rVV10 with spin–orbit coupling": -5.21, "r²SCAN+rVV10 in the large cell": -5.2}, "above_the_valence_band_eV": {"HSE06": 0.89, "screened hybrid": 1.19, "r²SCAN+rVV10": 0.73, "rev-vdW-DF2": 0.63, "r²SCAN+rVV10 with spin–orbit coupling": 0.54, "r²SCAN+rVV10 in the large cell": 0.75}, "below_the_conduction_band_eV": {"HSE06": 1.09, "screened hybrid": 1.29, "r²SCAN+rVV10": 0.84, "rev-vdW-DF2": 0.67, "r²SCAN+rVV10 with spin–orbit coupling": 0.86, "r²SCAN+rVV10 in the large cell": 0.82}}, {"transition": "(0/-1)", "caution": "Some of these results are doubtful; see the notes after them.", "from_the_vacuum_eV": {"HSE06": -4.3, "screened hybrid": -4.32, "r²SCAN+rVV10": -4.3, "rev-vdW-DF2": -4.33, "r²SCAN+rVV10 with spin–orbit coupling": -4.28, "r²SCAN+rVV10 in the large cell": -4.28}, "above_the_valence_band_eV": {"HSE06": 1.83, "screened hybrid": 2.12, "r²SCAN+rVV10": 1.65, "rev-vdW-DF2": 1.53, "r²SCAN+rVV10 with spin–orbit coupling": 1.47, "r²SCAN+rVV10 in the large cell": 1.67}, "below_the_conduction_band_eV": {"HSE06": 0.14, "screened hybrid": 0.35, "r²SCAN+rVV10": -0.08, "rev-vdW-DF2": -0.23, "r²SCAN+rVV10 with spin–orbit coupling": -0.07, "r²SCAN+rVV10 in the large cell": -0.1}, "notes_on_the_results": {"caution": ["At the charge -1, r²SCAN+rVV10 has another shape or spin than HSE06, and rev-vdW-DF2 starts from that."]}}], "agreement_of_the_methods": "HSE06, r²SCAN+rVV10 and rev-vdW-DF2 agree on the sign of the formation energy from the elements, and span 0.30 eV, or 50% of the largest. HSE06, screened hybrid, r²SCAN+rVV10 and rev-vdW-DF2 agree on its charge at mid-gap, though a level lies close to there. From the vacuum, the 4 functionals' (+1/0) levels span 0.03 eV, or 2% of HSE06's gap. From the vacuum, the 4 functionals' (0/-1) levels span 0.03 eV, or 2% of HSE06's gap.", "states": [{"charge": 1, "method": "HSE06", "net_spin_μB": 0, "structure": "One Cl lies 0.06 Å outwards from a site of Se, with 3 Pt at 2.53 Å.", "Bader_charges_e": ["Cl -0.38"], "one_electron_levels_in_the_gap_eV": {"HSE06": ["1.73: empty, 52% on Se, 40% on Pt, 8% on Cl", "1.89 (×2): empty, 55% on Se, 39% on Pt, 6% on Cl"], "r²SCAN+rVV10 with spin–orbit coupling": ["1.08 (×2): empty", "1.20 (×2): empty", "1.25 (×2): empty"]}, "charge_correction_eV": 0.72, "nearest_atoms": ["Cl 0.00 0.00 1.38", "Pt 0.00 -2.14 0.03", "Pt -1.85 1.07 0.03", "Pt 1.85 1.07 0.03", "Se 1.85 -1.07 -1.29", "Se 0.00 2.14 -1.29", "Se -1.85 -1.07 -1.29", "Se 1.84 -3.20 1.33", "Se 3.69 0.00 1.33", "Se 1.85 3.20 1.33", "Se -1.85 -3.20 1.33", "Se -1.85 3.20 1.33", "Se -3.69 0.00 1.33"]}, {"charge": 0, "method": "HSE06", "net_spin_μB": 1, "structure": "One Cl lies 0.24 Å outwards and 0.37 Å sideways from a site of Se, with 2 Pt at 2.46 Å. From it, that site's other neighbours are 1 Pt at 3.04 Å.", "largest_moments_μB": ["Pt 0.40", "Se 0.36"], "Bader_charges_e": ["Cl -0.41"], "one_electron_levels_in_the_gap_eV": {"HSE06": ["0.61: up, filled, 61% on Se, 35% on Pt", "1.88: down, empty, 53% on Se, 42% on Pt, 5% on Cl"], "r²SCAN+rVV10 with spin–orbit coupling": ["0.62: filled", "1.25: empty", "1.31: empty"]}, "nearest_atoms": ["Cl 0.00 0.00 1.58", "Pt -0.28 -1.96 0.11", "Pt 1.56 1.22 0.12", "Pt -2.22 1.28 -0.06", "Se -0.28 2.27 -1.23", "Se -2.10 -0.89 -1.23", "Se 1.56 -0.90 -1.22", "Se 3.43 0.16 1.39", "Se 1.58 -3.06 1.39", "Se 1.51 3.38 1.37", "Se -2.17 -3.00 1.36", "Se -4.03 0.23 1.26", "Se -2.22 3.37 1.26"]}, {"charge": -1, "method": "HSE06", "net_spin_μB": 0, "structure": "One Cl lies 0.49 Å outwards and 0.45 Å sideways from a site of Se, with 1 Pt at 2.39 Å. From it, that site's other neighbours are 2 Pt at 3.04 Å.", "largest_moments_μB": ["Pt -0.41", "Pt 0.41", "Se -0.34", "Se 0.34"], "Bader_charges_e": ["Cl -0.49"], "one_electron_levels_in_the_gap_eV": {"HSE06": ["0.74: up, filled, 58% on Se, 36% on Pt, 6% on Cl", "0.73: down, filled, 58% on Se, 36% on Pt, 6% on Cl"], "r²SCAN+rVV10 with spin–orbit coupling": ["0.73: filled", "0.82: filled", "1.37: empty"]}, "charge_correction_eV": 0.77, "nearest_atoms": ["Cl 0.00 0.00 1.85", "Pt 0.00 -1.73 0.21", "Pt 1.87 1.53 0.01", "Pt -1.88 1.53 0.01", "Se 1.79 -0.65 -1.15", "Se -1.79 -0.65 -1.15", "Se 0.00 2.53 -1.24", "Se 1.90 -2.80 1.42", "Se -1.90 -2.80 1.42", "Se 1.86 3.65 1.27", "Se -1.87 3.65 1.27", "Se 3.70 0.48 1.32", "Se -3.71 0.48 1.32"], "next_states_found": [{"higher_by_eV": {"HSE06": 0.0}, "net_spin_μB": 2, "structure": "One Cl lies 0.46 Å outwards and 0.42 Å sideways from a site of Se, with 1 Pt at 2.39 Å. From it, that site's other neighbours are 2 Pt at 3.00 Å."}, {"higher_by_eV": {"HSE06": 0.04}, "net_spin_μB": 0, "structure": "One Cl lies 0.31 Å outwards and 0.50 Å sideways from a site of Se, with 2 Pt at 2.46 Å. From it, that site's other neighbours are 1 Pt at 3.17 Å. Of the host's atoms, these have drawn apart: Pt–Se from 2.50 to 3.07 Å. The sheet bends by 0.2 Å across the cell."}]}], "lowest_neutral_shapes_of_the_search": [{"method": "r²SCAN+rVV10, roughly, in the small cell", "above_the_lowest_eV": 0.0, "net_spin_μB": 1, "structure": "One Cl lies 0.18 Å outwards and 0.30 Å sideways from a site of Se, with 2 Pt at 2.49 Å. From it, that site's other neighbours are 1 Pt at 2.95 Å."}, {"method": "r²SCAN+rVV10, roughly, in the small cell", "above_the_lowest_eV": 2.32, "net_spin_μB": 1, "structure": "One Pt lies 1.35 Å along the normal and 0.28 Å sideways from a site of Pt, with 3 Se at 2.34 and 2.37 (×2) Å. From it, that site's other neighbours are 2 Se at 3.70 and 3.81 Å. One Cl lies 0.09 Å sideways from a site of Se, with 2 Pt at 2.46 Å. Those two sites are 2.51 Å apart."}], "run_times": ["r²SCAN+rVV10 single point in our DFT code (36 atoms): 16 s on 4 vCPUs (AMD EPYC).", "r²SCAN+rVV10 rough relaxations of the search, up to eight in turn, in our DFT code, 16 runs (36 atoms): 38 to 724 s each on 4 vCPUs (AMD EPYC).", "relaxations with a learned potential, and not DFT (36 atoms): 7 s on one shared H100.", "relaxations with the learned potential PET-MAD, and not DFT (36 atoms): 56 s on 16 vCPUs (AMD EPYC).", "r²SCAN+rVV10 single point in our DFT code, 5 runs (75 atoms): 33 to 91 s each on 16 vCPUs (AMD EPYC).", "r²SCAN+rVV10 relaxation in our DFT code, 9 runs (75 atoms): 74 to 321 s each on 16 vCPUs (AMD EPYC, Intel Xeon).", "HSE06 single point in our DFT code (75 atoms): 15 s on one H200.", "HSE06 relaxation in our DFT code, 4 runs (75 atoms): 98 to 254 s each on 16 vCPUs (AMD EPYC).", "HSE06 relaxation in our DFT code, 5 runs (75 atoms): 13 to 21 s each on one H200.", "HSE06 search for a lower electronic state in our DFT code, 3 runs (75 atoms): 22 to 42 s each on one H200.", "r²SCAN+rVV10 search for a lower electronic state in our DFT code, 4 runs (75 atoms): 185 to 1,016 s each on 16 vCPUs (AMD EPYC, Intel Xeon).", "screened hybrid single point in our DFT code (75 atoms): 23 s on one H200.", "screened hybrid single point with a search for a lower electronic state in our DFT code (75 atoms): 39 s on one H200.", "rev-vdW-DF2 single point in our DFT code (75 atoms): 21 s on 16 vCPUs (AMD EPYC).", "rev-vdW-DF2 relaxation with a search for a lower electronic state in our DFT code, 3 runs (75 atoms): 45 to 142 s each on 16 vCPUs (AMD EPYC).", "r²SCAN+rVV10 spin–orbit single point in our DFT code (75 atoms): 12 s on one H100.", "r²SCAN+rVV10 spin–orbit single point with a search for a lower electronic state in our DFT code, 2 runs (75 atoms): 17 to 36 s each on one H200.", "r²SCAN+rVV10 single point in our DFT code (192 atoms): 16 s on one H200.", "r²SCAN+rVV10 relaxation in our DFT code, 3 runs (192 atoms): 17 to 28 s each on one H200.", "screened hybrid single point with a search for a lower electronic state in our DFT code, 2 runs (75 atoms): 88 to 90 s each on one H100.", "HSE06 search for a lower electronic state in our DFT code (75 atoms): 989 s on 16 vCPUs (AMD EPYC).", "r²SCAN+rVV10 spin–orbit single point with a search for a lower electronic state in our DFT code (75 atoms): 42 s on one H100."]}